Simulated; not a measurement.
{"formula": "La5Si2Te", "space_group": "I4/mcm", "property": "plasma frequency and Fermi velocity", "method": {"name": "r²SCAN", "program": "The DFT code and BoltzTraP2 26.3.1", "known_error": "In our tests on 28 metals, its plasma frequencies missed the measured ones by 13% in the median and were mostly too high, most of all in the magnets Fe and FeSn, at 1.7 and 2.6 times the measured."}, "notes": ["BoltzTraP2 interpolated the bands from 301 irreducible k-points. The sums over the Fermi surface are at 300 K, without spin–orbit coupling. The plasma frequency is Drude's, unscreened. All electrons are taken to have one mean free path λ, which isn't calculated. Correlations that make electrons heavier are left out.", "These are the figures of the magnetic order that is given, and can change much with that order.", "The remaining notes are on the crystal's structure and ground state.", "r²SCAN can give a metal moments that are too large, or that the real one lacks, and can choose the wrong order."], "caution": "The crystal's structure or ground state is in some doubt; see the notes after the results.", "values": {"plasma_frequency_eV": 2.06, "rms_fermi_velocity_1e5_m_per_s": 2.76, "resistivity_times_mean_free_path_1e-16_ohm_m2": 33.8, "lowest_plasma_frequency_eV": 2.02, "highest_plasma_frequency_eV": 2.14, "resistivity_times_mean_free_path_along_best_axis_1e-16_ohm_m2": 30.9, "resistivity_times_mean_free_path_along_worst_axis_1e-16_ohm_m2": 35.4, "spin_polarisation_of_current_percent": 16}, "structure": {"cell": {"a": 8.098, "c": 14.737}, "sites": [["La", "4c", 0, 0, 0], ["La", "16l", 0.1698, 0.6698, 0.1373], ["Si", "8h", 0.3817, 0.8817, 0], ["Te", "4a", 0, 0, 0.25]], "relaxed_in": "r²SCAN", "starting_structure": "a calculated one from the Alexandria database"}, "ground_state": {"method": "r²SCAN", "program": "dft", "energy_above_hull_meV_per_atom": 42, "magnetic_order": "ferromagnetic"}, "notes_on_the_results": {"notes": ["The plasma frequency is 2.02 eV in the ab plane and 2.14 along c, with a root mean square of 2.06.", "The resistivity times λ is 35.4 × 10⁻¹⁶ Ω m² in the ab plane and 30.9 along c, with a harmonic mean of 33.8.", "The mean plasma frequency is 1.57 eV for the majority spin and 1.33 eV for the minority spin, which add in squares. In these sums the two spins have 0.33 and 0.31 states per eV and atom, with root-mean-square velocities of 2.93 and 2.56 × 10⁵ m/s. With one relaxation time, the current's spin polarisation is 16%, in favour of the majority spin.", "The remaining notes are on the crystal's structure and ground state.", "Started from a learned potential's guess instead, DFT relaxes the crystal into another form, with space group I4/mcm and 30.65 Å³ per atom, which is 8 meV per atom lower, and which the energy above the hull doesn't count."]}, "run_times": {"this_property": ["r²SCAN single point with band energies, 7 runs (16 atoms, 200 k-points, spin-polarised): from 59 s (bands at 22 k-points) to 6.6 min (bands at 320 k-points) on 16 vCPUs, summing to 22 min.", "BoltzTraP2, band interpolation and Boltzmann transport, 4 runs (16 atoms): from 5 s (21 bands, 22 irreducible k-points) to 6 s (22 bands, 114 irreducible k-points) on 4 vCPUs (AMD EPYC), summing to 22 s.", "Together these used 6.0 vCPU-hours."]}}